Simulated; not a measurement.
{"formula": "Sr8Bi5S", "space_group": "I-4", "property": "orbital make-up of the electronic states", "method": {"name": "r²SCAN+rVV10, with Löwdin's projections of the states", "program": "our DFT code", "known_error": "In our tests on 61 crystals, our DFT code and VASP agreed within 0.05 eV on a centre and 1 point on a share nine times in ten, but another choice of orbitals often changes a share by 10 to 60% of itself, and typically moves a centre by 0.1 eV, or by 0.3 for an early metal's d and 0.7 for a metal's p."}, "notes": ["Our DFT code projects the states on free atoms' orbitals, made orthogonal by Löwdin's method, and our own script averages over energy, so counts and shares are approximate.", "A shell's centre is the mean energy of the middle 80% of its filled states, over all its element's atoms, and its marks are the means around their 10% and 90% points. Its count includes its share of the bonds, so a formally empty shell has one too.", "Energies are from the Fermi level, and states are counted down to −17 eV. A shell may have gaps between its marks, so its centre is a mean and needn't be a level. Weight in a distant band can pull a mark far out, and the centre too.", "Densities of states are of both spins, and are converged to about 5%, except beside narrow peaks and in dips. Those at the Fermi level are averaged over about 0.1 eV, so beside a steep edge they take in its tail.", "The rest of the states lies in shells that aren't named, such as most elements' outer s, or in no orbital, as between the atoms. Most metals' empty p shells aren't projected on, so their neighbours' counts and shares take in part of that weight.", "The empty d shell of Sr is projected on for the shares, and not for the counts.", "The d shell of Sr is wide enough to take in part of the neighbours' states, so its weight at the Fermi level can be too high.", "These states are calculated without spin–orbit coupling, which would split Bi 6p."], "caution": "The crystal's structure or ground state is in some doubt; see the notes after the results.", "values": {"filled_shells": {"Bi 6s": {"electrons_per_atom": 1.8, "centre_eV": -9.71, "lower_mark_eV": -9.9, "upper_mark_eV": -9.5}, "Bi 6p": {"electrons_per_atom": 4.8, "centre_eV": -1.09, "lower_mark_eV": -2.2, "upper_mark_eV": -0.3}, "S 3p": {"electrons_per_atom": 5.4, "centre_eV": -2.8, "lower_mark_eV": -3.0, "upper_mark_eV": -1.7}}, "states_at_the_fermi_level_per_eV_per_atom": 0.51, "mean_states_per_eV_per_atom_in_ranges_from_the_fermi_level": {"−1.5 to 0 eV": 0.96, "−0.3 to 0 eV": 0.73, "0 to 0.3 eV": 0.22, "0 to 1.5 eV": 0.048}, "shares_at_the_fermi_level_percent": {"Bi 6p": 70, "Sr 4d": 26, "S 3p": 1, "the rest": 3}, "states_at_the_fermi_level_per_eV_per_atom_of_its_element": {"Sr 4d": 0.23, "Bi 6s": 0.004, "Bi 6p": 1.0, "S 3p": 0.048}}, "structure": {"cell": {"a": 9.909, "c": 10.099}, "sites": [["Sr", "8g", 0.0646, 0.1949, 0.2973], ["Sr", "8g", 0.0768, 0.3229, 0.9419], ["Bi", "2a", 0, 0, 0], ["Bi", "8g", 0.1261, 0.2512, 0.6206], ["S", "2c", 0, 0.5, 0.25]], "relaxed_in": "r²SCAN+rVV10", "starting_structure": "a calculated one from the Alexandria database"}, "ground_state": {"method": "r²SCAN+rVV10", "program": "our DFT code", "energy_above_hull_meV_per_atom": 47, "magnetic_order": "none"}, "notes_on_the_results": {"notes": ["Within 1.5 eV of the Fermi level the density of states, per eV and atom and averaged over about 0.1 eV, is highest (1.20) at −0.90 eV. It stays above half of that from −2.33 to −0.03 eV, which reaches beyond those 1.5 eV. Unaveraged, it is under 0.002, as in a gap or a very light band, from about +0.43 to +1.63 eV.", "The remaining notes are on the crystal's structure and ground state.", "The ground state's Fermi level lies about 0.4 eV below a gap of about 1.1 eV, with 1 hole between them for every 14 atoms.", "Spin–orbit coupling takes the ground state's density of states at the Fermi level from 0.51 to 0.34 per eV per atom. So large a change may come from a sharp peak, and is then unreliable."]}, "run_times": {"this_property": ["Our DFT code, r²SCAN+rVV10 single point with density of states, 2 runs (14 atoms, 5×5×5 k-mesh, 10×10×10 k-mesh for the density of states): 1.8 to 1.9 min each on 16 vCPUs (AMD EPYC).", "Of these, the runs added for the analysis of the shells (methods run: r²SCAN+rVV10) used 30 vCPU-minutes.", "Of these, the runs added for the analysis of the Fermi level (methods run: r²SCAN+rVV10) used 29 vCPU-minutes.", "A calculation may also rest on runs that weren't added for it."]}}